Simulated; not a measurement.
{"formula": "Rh8Zn5B4", "space_group": "Cmmm", "property": "surface energy and work function", "of": {"face": "(0 1 0)", "termination": "half a plane of Zn, with 2 Rh at 1.57 Å beneath it as cut"}, "method": {"name": "r²SCAN on a slab", "program": "dft", "known_error": "In our r²SCAN tests, work functions were 0.2 eV too low on average and up to 0.7 (37 faces of 16 crystals), and five elements' mean surface energies within 21% of measurement; compounds' are untested."}, "notes": ["The surface stress is rough: in our test on one face of a metal, it went from 0.8 to 1.9 N/m with the mesh and the thickness.", "The cut leaves half of one plane on each side, and a face that ends in a whole plane can have very different values.", "The cut breaks 50.2 Rh–Zn (2.57 to 2.79 Å), 8.4 Zn–B (2.65 Å) and 8.4 Zn–Zn (2.47 to 2.98 Å) bonds per nm², for the two new faces together.", "The slab is bare and stoichiometric. A learned potential (PET-OMat) chose its cut and starting positions, from which r²SCAN relaxed it. A reconstruction may have been missed, and no other thickness was tried."], "values": {"surface_energy_J_per_m2": 1.83, "work_function_eV": 4.04, "tensile_surface_stress_averaged_over_directions_N_per_m": 1.7, "outer_atoms_move_out_from_slab_middle_A": {"Zn": {"least": -0.44, "greatest": 0.02}}}, "structure": {"cell": {"a": 8.422, "b": 16.947, "c": 2.838}, "sites": [["Rh", "4e", 0.25, 0.25, 0], ["Rh", "4i", 0, 0.1219, 0], ["Rh", "8p", 0.1736, 0.4072, 0], ["Zn", "2c", 0.5, 0, 0.5], ["Zn", "4h", 0.1466, 0, 0.5], ["Zn", "4j", 0, 0.304, 0.5], ["B", "8q", 0.1879, 0.155, 0.5]], "relaxed_in": "r²SCAN", "starting_structure": "a calculated one from the Materials Project", "slab": {"atoms": 68, "thickness_A": 16.9, "surface_cell": {"a": 2.84, "b": 16.84, "gamma": 90.0}}}, "ground_state": {"method": "r²SCAN", "program": "dft", "energy_above_hull_meV_per_atom": 5, "magnetic_order": "none"}, "notes_on_the_results": {"notes": ["Another cut of this face gives 1.85 J/m², as the mean of its two sides."]}, "run_times": {"this_property": ["The learned potential PET-OMat, first guess at the structure, which DFT may not use (17 atoms): 8 s on 4 vCPUs (AMD EPYC).", "The learned potential PET-OMat, screening and relaxations of candidate slabs, 3 runs (at most 112 atoms): from 1.9 min (1 face) to 5.6 min (13 faces) on 16 vCPUs (AMD EPYC), summing to 9.3 min.", "r²SCAN relaxation in a fixed cell, 6 runs (cell with vacuum): from 45 s (34 atoms, 65 k-points, 5 steps) to 99 s (68 atoms, 39 k-points, 6 steps) on 16 vCPUs (AMD EPYC), summing to 7.7 min.", "r²SCAN single point, 10 runs: from 34 s (17 atoms, 1,120 k-points) to 2.2 min (51 atoms, 80 k-points, cell with vacuum) on 16 vCPUs, summing to 12 min.", "Together these used 7.9 vCPU-hours.", "These runs were for 6 cuts of its faces together."]}}